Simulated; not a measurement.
{"subject": "Diffusion of one Ga adatom on bare β-Mo₂N(001)", "series": ["Adatoms on bare β-Mo₂N(001), in which the adatom changes", "Ga adatoms on bare faces of compounds and semiconductors, in which the substrate changes"], "substrate": "The cell has Mo₆₄N₃₂ and one adatom, in 12.01 × 12.01 Å at 90°, and is 21.9 Å high. The slab was cut from the bulk crystal, with 4 atomic layers. The lowest 2 are held at the bulk's places. The best arrangements from annealing with the learned potential PET-MAD-S were at most 0.01 eV lower in DFT. Its lattice constants are r²SCAN+rVV10's. In r²SCAN+rVV10 this slab is slightly lower with weak magnetic moments, which may be an artefact of the functional. The clean slab was relaxed in each semilocal method, also from one random shake, which found nothing lower by over 0.02 eV.", "method": {"rev-vdW-DF2": "Plane-wave PAW in the DFT code, with a cutoff of 510 eV (the middle of a smooth one), 3 × 3 k-points centred on Γ, Gaussian smearing of 0.15 eV extrapolated to zero, and a dipole correction. Sites and saddles were run without spin, unless a test of each found a lower magnetic state. Each site and saddle is converged to 0.03 eV/Å on DFT's own forces, and each saddle's DFT curvature along its path is negative or nearly zero, unless a doubt says otherwise. Forces had an SCF tolerance of 1e-6 eV an atom, which is looser than the default. Each energy had the default, and the program's search for lower electronic states. In a magnetic slab that search keeps the order of the slab's moments.", "r²SCAN+rVV10": "Converged in the same way in the same cell, with a cutoff of 510 eV. Its points began at rev-vdW-DF2's, and it had no search of its own for other sites or paths.", "RPBE": "Converged in the same way in the same cell, with a cutoff of 510 eV. Its points began at rev-vdW-DF2's, and it had no search of its own for other sites or paths.", "search": "The learned potential PET-MAD-S v1.6.0 and then PET-OMAD-S v1.0.0, corrected to this case's 19 rev-vdW-DF2 points, proposed the structures. From 9 unlike places it found 2 sites and traced 1 path between sites. Exchange with the surface's atoms isn't covered. Every energy here is DFT's, but which sites a saddle joins, and the stability of each point in other directions, rest on that corrected potential.", "left_out": "The energies have no zero-point or thermal part, and no spin–orbit coupling. The cell is neutral, and the surface has no defects but those named."}, "known_errors": ["Against 87 measured barriers on flat faces, mostly of metals, r²SCAN+rVV10's median error is 26% (0.08 eV), more often too high than too low, which misses our mark of 20%. Between cases that share an adatom or a substrate and differ by over 0.1 eV, it has the right order in 169 of 186 pairs, with a mean error of 47% of the mean difference. The measurements have errors too, and those of different laboratories sometimes differ severalfold. Only 9 of them aren't on metals (Ge(001), Si(001), TiO2(110), graphene), and there the median error is 31% (0.09 eV), or 26% in PBEsol.", "Against 26 measured adsorption energies of metal atoms, nearly all on metals, r²SCAN+rVV10's median error is 26% (0.53 eV; always guessing the measured median gives 15%), and it binds too strongly in 21. That misses our mark of 10%.", "A harder search from other starts, begun on another potential, was made for 19 random cases of this sort (4 slower ones, on the less symmetric faces above all, had not ended, and may do worse). It changed 1 of 18 barriers by over 0.03 eV (+0.12 eV), and 3 more had a value in only one of the searches. Rearranged structures are only met by chance, and it met one over 0.1 eV below the usual search's lowest in 4 of those cases. In one its lowest site was 0.1 eV (3%) lower.", "Thicker or wider slabs of this sort weren't tried with an adatom."], "meanings": "An adsorption energy is from the clean slab and the free atom, and is negative where the atom binds. A barrier for hopping is the highest saddle on the lowest route that was found from the adatom's lowest site to a copy of it, less that site's energy. A structure counts as rearranged, and not as a site, if an atom of the slab has left its place, or if the adatom lies over 2 Å below where it would touch the slab from above (by covalent radii).", "doubts": ["Some of these results are doubtful; see the notes after them."], "energies_eV": {"barrier for hopping, in the easiest direction": {"rev-vdW-DF2": 0.761, "r²SCAN+rVV10": 0.889, "RPBE": 0.663}, "adsorption energy": {"rev-vdW-DF2": -3.425, "r²SCAN+rVV10": -3.758, "RPBE": -2.747}}, "agreement_between_methods": ["The barrier for hopping spans 0.226 eV among these 3 methods, or 29% of their mean size.", "The adsorption energy spans 1.011 eV among these 3 methods, or 31% of their mean size.", "They agree on the sign of each energy that more than one of them gives."], "rates_per_second": {"about": "At 25, 100, 250 and 400 °C, for crossing one copy of that saddle from the site that its barrier counts from, by transition-state theory with no tunnelling or recrossing. Every method takes rev-vdW-DF2's prefactors, which treat the adatom alone, on a held slab, as a quantum harmonic oscillator. The prefactors haven't been checked against measurements, and an error of 0.1 eV in a barrier changes a rate 49-fold at 25 °C and 5.6-fold at 400 °C.", "hopping, in the easiest direction": {"prefactor": "5.8e12, 5.7e12, 5.7e12, 5.6e12 (from vibrations of 3.9, 4.3 and 4.5 THz at the site, and 3.0 and 4.4 THz across the saddle)", "rev-vdW-DF2": "7.9e-1, 3.0e2, 2.6e5, 1.1e7", "r²SCAN+rVV10": "5.4e-3, 5.6e0, 1.5e4, 1.2e6", "RPBE": "3.6e1, 6.3e3, 2.3e6, 6.1e7", "fastest_over_slowest": "6.6e3, 1.1e3, 1.5e2, 49"}}, "routes_in_rev-vdW-DF2": {"barrier for hopping, in the easiest direction": "Routes of this height span the whole plane. On the corrected potential one of them has 2 moves, of 3.0 and 3.0 Å, and advances by (3.0, -3.0) Å."}, "sites_and_saddles_in_rev-vdW-DF2": {"lowest site": {"nearest_neighbours_A": "2 Mo at 2.66, 2 Mo at 2.67", "height_over_the_clean_slab's_outermost_atom_A": 1.33, "most_displaced_atom_of_the_slab": "N, by 0.09 Å", "adatom's_Bader_charge_e": -0.13, "adatom's_Hirshfeld_moment_muB": 0.0, "change_in_the_work_function_eV": 0.16, "atoms_around_the_adatom_A": "Ga 0.00 0.00 0.00; Mo -1.50 1.50 -1.60; Mo 1.50 -1.50 -1.60; Mo 1.48 1.48 -1.66; Mo -1.48 -1.48 -1.66; N 0.01 -3.06 -1.39; N -3.06 0.01 -1.39; N -0.01 3.06 -1.39; N 3.06 -0.01 -1.39; Mo 0.00 0.00 -3.40"}, "saddle of the hop": {"energy_over_the_lowest_site_eV": 0.761, "nearest_neighbours_A": "1 N at 2.33, 1 Mo at 2.66, 1 Mo at 2.69", "height_over_the_clean_slab's_outermost_atom_A": 1.85, "most_displaced_atom_of_the_slab": "N, by 0.13 Å", "adatom's_Bader_charge_e": 0.12, "adatom's_Hirshfeld_moment_muB": 0.0, "change_in_the_work_function_eV": 0.03, "adatom's_rough_share_of_the_motion_along_the_path": 0.97, "atoms_around_the_adatom_A": "Ga 0.00 0.00 0.00; N -1.25 0.08 -1.97; Mo 0.30 -1.47 -2.20; Mo 0.34 1.64 -2.11; Mo -2.75 -1.49 -2.13; Mo -2.72 1.57 -2.22; N 1.82 -2.96 -1.86; N 1.83 3.10 -1.83; Mo 3.30 -1.44 -2.14"}, "other site 1": {"energy_over_the_lowest_site_eV": 0.672, "nearest_neighbours_A": "1 N at 2.09, 2 Mo at 2.97, 2 Mo at 2.99", "height_over_the_clean_slab's_outermost_atom_A": 1.73, "most_displaced_atom_of_the_slab": "N, by 0.35 Å", "adatom's_Bader_charge_e": 0.11, "adatom's_Hirshfeld_moment_muB": 0.0, "change_in_the_work_function_eV": 0.1, "atoms_around_the_adatom_A": "Ga 0.00 0.00 0.00; N 0.00 0.00 -2.09; Mo 1.55 1.55 -2.00; Mo -1.55 -1.55 -2.00; Mo 1.51 -1.51 -2.10; Mo -1.51 1.51 -2.10; Mo 0.00 0.00 -4.10"}}, "clean_surface": {"work_function_eV": {"rev-vdW-DF2": 4.14, "r²SCAN+rVV10": 3.77, "RPBE": 3.64}, "top_layer's_d_band_centre_from_the_Fermi_level_eV": {"rev-vdW-DF2": {"Mo": -0.27}}, "largest_Hirshfeld_moment_of_an_atom_muB": {"rev-vdW-DF2": 0.0, "r²SCAN+rVV10": 0.51, "RPBE": 0.0}}, "free_atom": {"moment_muB": {"rev-vdW-DF2": 1.0, "r²SCAN+rVV10": 1.0, "RPBE": 1.0}}, "notes_on_the_results": {"doubts": ["The clean slab is magnetic in r²SCAN+rVV10 (up to 0.51 μB on an atom), but not in rev-vdW-DF2 and RPBE. That magnetism may be an error of the functional, which its values then carry."]}, "run_times": ["r²SCAN+rVV10 relaxation of a clean slab (96 atoms): 3,805 s on 16 vCPUs (AMD EPYC).", "rev-vdW-DF2 relaxation of a clean slab, 2 runs (96 atoms): 217 to 707 s each on 16 vCPUs (AMD EPYC).", "search for sites and paths on the learned potential PET-MAD-S v1.6.0 (97 atoms): 113 s on 8 vCPUs (Intel Xeon).", "rev-vdW-DF2 single points that steer the search in the DFT code, 3 runs (97 atoms): 18 to 23 s each on one H100.", "search for sites and paths on the learned potential PET-OMAD-S v1.0.0, corrected to the DFT points so far, 2 runs (97 atoms): 166 to 179 s each on 8 vCPUs (AMD EPYC, Intel Xeon).", "rev-vdW-DF2 points that settle a minimum, and its search for lower states, in the DFT code, 2 runs (97 atoms): 44 to 55 s each on one H100.", "rev-vdW-DF2 points that settle a saddle, and its search for lower states, in the DFT code (97 atoms): 55 s on one H100.", "rev-vdW-DF2 single point of a clean slab, with the search for lower states, in the DFT code (96 atoms): 525 s on 16 vCPUs (AMD EPYC).", "rev-vdW-DF2 states of a free atom in the DFT code (1 atoms): 200 s on 8 vCPUs (AMD EPYC).", "rev-vdW-DF2 single points for the adatom's vibrations in the DFT code, 2 runs (97 atoms): 34 to 48 s each on one H100.", "r²SCAN+rVV10 single point of a clean slab, with the search for lower states, in the DFT code (96 atoms): 1,159 s on 16 vCPUs (AMD EPYC).", "r²SCAN+rVV10 states of a free atom in the DFT code (1 atoms): 92 s on 8 vCPUs (AMD EPYC).", "r²SCAN+rVV10 points that settle a minimum, and its search for lower states, in the DFT code (97 atoms): 81 s on one H100.", "r²SCAN+rVV10 points that settle a saddle, and its search for lower states, in the DFT code (97 atoms): 105 s on one H100.", "RPBE relaxation of a clean slab, 2 runs (96 atoms): 234 to 774 s each on 16 vCPUs (AMD EPYC).", "RPBE single point of a clean slab, with the search for lower states, in the DFT code (96 atoms): 645 s on 16 vCPUs (AMD EPYC).", "RPBE states of a free atom in the DFT code (1 atoms): 120 s on 8 vCPUs (Intel Xeon).", "RPBE points that settle a minimum, and its search for lower states, in the DFT code (97 atoms): 40 s on one H100.", "RPBE points that settle a saddle, and its search for lower states, in the DFT code (97 atoms): 65 s on one H100."]}